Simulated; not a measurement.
{"formula": "NaAuH3", "space_group": "P-1", "property": "electric field gradients and quadrupole couplings", "method": {"name": "r²SCAN+rVV10", "program": "dft", "known_error": "These runs use's own PAW data, which differ from the ground state's."}, "notes": ["The gradients are for atoms at rest. Vzz is the tensor's principal value of largest size. A coupling is the size of eQVzz/h, for the isotope's tabulated quadrupole moment Q (Stone, IAEA, INDC(NDS)-0833, 2021). A site's number counts its element's sites in the structure's order.", "Spin–orbit coupling is left out, which can move the gradients at and beside Au. In our tests it moved some heavy elements' by next to nothing, and Bi's in Bi₂Se₃ by over half.", "Our tests had no ²H.", "The remaining notes are on the crystal's structure and ground state.", "The gap in r²SCAN+rVV10 is typically 20 to 30% too narrow, by our tests.", "With spin–orbit coupling a gap in r²SCAN+rVV10 is usually too narrow, so it needn't be nearer the real one than the gap without."], "caution": "The crystal's structure or ground state is in some doubt; see the notes after the results.", "values": {"sites": {"Na": {"Vzz_1e21_V_per_m2": 0.83, "asymmetry": 0.23, "isotope": "23Na", "quadrupole_coupling_size_MHz": 2.08, "highest_NQR_line_MHz": 1.05}, "Au": {"Vzz_1e21_V_per_m2": -87.7, "asymmetry": 0.02, "Vzz_axis": "towards a neighbouring H", "isotope": "197Au", "quadrupole_coupling_size_MHz": 1160, "highest_NQR_line_MHz": 580}, "H1": {"Vzz_1e21_V_per_m2": 2.44, "asymmetry": 0.1, "isotope": "2H", "quadrupole_coupling_size_MHz": 0.168, "highest_NQR_line_MHz": 0.13}, "H2": {"Vzz_1e21_V_per_m2": 1.16, "asymmetry": 0.07, "isotope": "2H", "quadrupole_coupling_size_MHz": 0.08, "highest_NQR_line_MHz": 0.061}, "H3": {"Vzz_1e21_V_per_m2": 1.14, "asymmetry": 0.15, "isotope": "2H", "quadrupole_coupling_size_MHz": 0.079, "highest_NQR_line_MHz": 0.062}}}, "structure": {"cell": {"a": 3.547, "b": 5.293, "c": 7.266, "alpha": 74.37, "beta": 86.2, "gamma": 91.03}, "sites": [["Na", "2i", 0.2258, 0.3298, 0.2319], ["Au", "2i", 0.2734, 0.1502, 0.8156], ["H", "2i", 0.0367, 0.4443, 0.5406], ["H", "2i", 0.2584, 0.3945, 0.9136], ["H", "2i", 0.2917, 0.9311, 0.6927]], "relaxed_in": "r²SCAN+rVV10", "starting_structure": "a calculated one from the Alexandria database"}, "ground_state": {"method": "r²SCAN+rVV10", "program": "dft", "energy_above_hull_meV_per_atom": 38, "magnetic_order": "none"}, "notes_on_the_results": {"notes": ["By Löwdin's projections in the DFT code, Au's d orbitals hold 9.71 electrons, and dxy + dx²−y² − (dxz + dyz)/2 − dz² is +0.23, with z along the axis of Vzz. These counts move charge from anions to cations, so they compare only between sites with like neighbours, and to about 0.03 electron. A positive imbalance makes Vzz more positive, but uneven p orbitals, which aren't counted, often outweigh it.", "The gradient at Au is less sure than the known error says. Those of linear gold(I) were 11 to 38% too small, and those of square-planar gold(III) up to 1.9 mm/s off, most of all where the measured one is near zero.", "The remaining notes are on the crystal's structure and ground state.", "The crystal's strongest bonds, judged by their lengths, formed layers before its relaxation, and now form a three-dimensional network."]}, "run_times": {"this_property": ["r²SCAN+rVV10 single point with electric field gradients (10 atoms, 330 k-points): 64 s on 4 vCPUs (Intel Xeon).", "r²SCAN+rVV10 single point (10 atoms, 330 k-points): 15 s on 16 vCPUs (Intel Xeon).", "Together these used 8.3 vCPU-minutes."]}}